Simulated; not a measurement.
{"formula": "Mg2TaN3", "space_group": "Cmc2_1", "property": "refractive index and optical absorption", "method": {"name": "r²SCAN by independent particles, moved to HSE06's gap, without excitons, local fields, phonons or spin–orbit coupling", "program": "dft", "known_error": "In our tests on 54 crystals with direct gaps over 1.2 eV, it missed the refractive index measured below the gap by 3% on average, while Abbe numbers were about a quarter too high, and absorption near the edge was often only half the measured."}, "notes": ["Coordinates of k are in the reciprocal axes of the conventional cell.", "The remaining notes are on the crystal's structure and ground state.", "The gap in r²SCAN is typically 20 to 30% too narrow, by our tests."], "structure": {"cell": {"a": 10.123, "b": 5.94, "c": 5.259}, "sites": [["Mg", "8b", 0.1696, 0.1612, 0], ["Ta", "4a", 0, 0.3321, 0.4995], ["N", "4a", 0, 0.3498, 0.876], ["N", "8b", 0.1557, 0.176, 0.3994]], "relaxed_in": "r²SCAN", "starting_structure": "a calculated one from the Materials Project"}, "values": {"refractive_index_at_long_wavelengths": 2.21, "electronic_permittivity": 4.87, "refractive_index_at_589_nm": 2.28, "refractive_index_at_589_nm_by_polarisation": {"along a": 2.32, "along b": 2.24, "along c": 2.27}, "birefringence_at_long_wavelengths": 0.077, "birefringence_at_589_nm": 0.083, "abbe_number": 26, "onset_of_direct_absorption_at_1_per_μm_eV": 4.75, "onset_above_band_gap_eV": 0.58, "onset_of_direct_absorption_at_10_per_μm_eV": 5.13, "direct_absorption_at_589_nm_per_μm": 0, "efficiency_of_an_ideal_solar_cell_0.5_μm_thick_by_direct_absorption_percent": 0.0}, "ground_state": {"method": "r²SCAN", "program": "dft", "energy_above_hull_meV_per_atom": 53, "magnetic_order": "none"}, "notes_on_the_results": {"notes": ["Every transition is moved up by 0.78 eV, which makes the least direct gap 4.33 eV, as in HSE06. The band gap in HSE06 is 4.17 eV, and without phonons nothing is absorbed between the two.", "The transition across r²SCAN's least direct gap, at the zone-boundary point k = (1, 0, 0), is weak: its Kane energy 2|p|²/m is 0.19 eV, as a mean over polarisations (0.58 along a, 0.00 along b and 0.00 along c). The first transition at that point whose mean Kane energy is 1 eV or more lies 1.12 eV higher.", "Direct absorption that is under 1 per μm, but can still matter in a thick piece, begins at the least direct gap of 4.33 eV.", "Some polarisation reaches 1 per μm at 4.40 eV, and at 4.97 eV all of them do, a spread of 0.57 eV. By axis, it is first reached at 4.40 eV along a, 4.85 eV along b and 4.97 eV along c.", "Up to 11 eV, the mean ε₂, smoothed, has peaks of 7.4 at 6.0 eV and 9.2 at 7.3 eV.", "The onsets share the error of HSE06's gap. In our tests on crystals other than halides to which it gave 4 to 6 eV, HSE06 missed 14 measured band gaps by 0.4 eV on average, nearly always too narrow, and 28 edges of absorption by as much, either way.", "The remaining notes are on the crystal's structure and ground state.", "The crystal lies 53 meV per atom above another structure of this formula, one built by analogy with a form of Mg₂NbN₃, in space group C2/m."]}, "run_times": {"this_property": ["HSE06 single point with band energies (12 atoms, 36 k-points, bands at 5 k-points): 18 s on 16 vCPUs (AMD EPYC).", "r²SCAN single point with independent-particle optics, 2 runs (12 atoms, 120 k-points): 16 s (1 k-point for the optics, 31 empty bands) and 2.6 min (46 empty bands) on 4 vCPUs (AMD EPYC).", "Together these used 16 vCPU-minutes."]}}